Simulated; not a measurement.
{"formula": "LaFe4B", "space_group": "P6/mmm", "property": "magnetocrystalline anisotropy and orbital moments", "method": {"name": "r²SCAN with spin–orbit coupling, in the projected form, by second variation, summed by tetrahedra, without the spins' canting", "program": "dft", "known_error": "On 20 ferromagnetic metals in our tests, given their measured structures and orders, it had the measured easy direction for 16 and the anisotropy constant within a factor of two for 10, but another order can reverse its sign. r²SCAN has no unique form for spins that can tilt. On 60 random magnets with small cells, in the DFT code but with smearing, older PAW data and coarser k-meshes, the spin–orbit part in its multicollinear form, which we trust less, differed from the projected form's by a median of 21%, and had the other sign for 6."}, "notes": ["These values belong to the calculated collinear order, which may well not be the real one, and another order would have others.", "The anisotropy is for 0 K, and includes the dipolar energy. We haven't tested the orbital moments against measurements.", "An element's sites are numbered as they come in the structure.", "The remaining notes are on the crystal's structure and ground state.", "r²SCAN puts the magnetic metals Cr, Fe and Co too low in energy beside many of their compounds, so one that has been made can seem unstable, most of all where that element is among its competing phases.", "r²SCAN can give a metal moments that are too large, or that the real one lacks, and can choose the wrong order."], "caution": "The crystal's structure or ground state is in some doubt; see the notes after the results.", "values": {"anisotropy_constant_MJ_per_m3": -3.33, "anisotropy_energy_meV_per_magnetic_atom": -0.44, "easy_plane_at_right_angles_to": "c", "direction_is_clear_of_the_k_point_error": true, "field_that_turns_it_out_of_the_plane_T": 6.9, "spin_magnetisation_T": 1.21, "orbital_moments_μB": {"spins along c": {"La1": -0.008, "La2": 0.0, "Fe1": 0.029, "Fe2": 0.055, "B": -0.002}, "spins along a": {"La1": -0.009, "La2": -0.013, "Fe1": 0.047, "Fe2": 0.047, "B": -0.002}}}, "structure": {"cell": {"a": 5.23, "c": 7.113}, "sites": [["La", "1a", 0, 0, 0], ["La", "1b", 0, 0, 0.5], ["Fe", "2c", "1/3", "2/3", 0], ["Fe", "6i", 0.5, 0, 0.2875], ["B", "2d", "1/3", "2/3", 0.5]], "relaxed_in": "r²SCAN", "starting_structure": "a calculated one from the Alexandria database"}, "ground_state": {"method": "r²SCAN", "program": "dft", "energy_above_hull_meV_per_atom": 105, "magnetic_order": "ferromagnetic", "kind_of_order_is_decided_in_this_method": false}, "notes_on_the_results": {"notes": ["Spin–orbit coupling is added to the collinear state by second variation. In r²SCAN the spin moments within atomic spheres are La1 −0.32, La2 −0.26, Fe1 2.85, Fe2 2.37, B −0.21 μB. The magnetic atoms are taken to be those of Fe1 and Fe2.", "The spins lie in the plane at right angles to c. Along c they cost 0.44 meV per magnetic atom more, so K = −3.33 MJ/m³, to within about 0.13 from the k-points and how they are summed.", "In meV per magnetic atom, the energy along a less that along c is made of −0.42 from spin–orbit coupling in second variation with smearing, −0.03 from removing the smearing and +0.02 from the dipolar fields between the atoms (without a sample's shape). Half the change in each element's spin–orbit energy is La −0.23, Fe −0.18, B +0.00. That splits what two elements cause together equally between them, and would add up to the first part if second order were exact.", "Orbital moments are means over a site's atoms, projected on orthogonalised (Löwdin) atomic orbitals, in second variation, and positive where parallel to the atom's spin.", "As a magnet it has no easy axis, and so no magnetic hardness.", "The dipolar part is summed over the spin density of the run without spin–orbit coupling. It leaves out each atom's field on itself, taking an atom to be all the points that lie nearest to it.", "In its projected form, r²SCAN sees the spin density only along the direction that is being tested, so a tilt of the spins away from that direction has no exchange field. Symmetry lets the spins cant when they lie along some of these directions. The projected form leaves out the energy of that canting, which can exceed the whole anisotropy, and reverse its sign.", "The finest k-mesh has 2,352 points. The directions' energies are summed on it by tetrahedra, which have no smearing but converge more slowly with the k-mesh. The density, the spin and orbital moments and the elements' shares have a Gaussian smearing of 0.1 eV. The PAW data and the cutoff, of 561 eV, are the defaults of the DFT code.", "The remaining notes are on the crystal's structure and ground state.", "The magnetic order is undecided, since the lowest states are too close to rank with confidence."]}, "run_times": {"this_property": ["r²SCAN single point (12 atoms, 294 k-points, spin-polarised): 32 s on 4 vCPUs (Intel Xeon).", "NumPy and SciPy, dipolar sum over the spin density: 9 s on 4 vCPUs (Intel Xeon).", "r²SCAN single point with force-theorem magnetic anisotropy, continued from the converged state (12 atoms, 294 k-points, 2,352-point k-mesh for the non-self-consistent bands, spin-polarised): 5.2 min on 4 vCPUs (Intel Xeon).", "Together these used 24 vCPU-minutes."]}}